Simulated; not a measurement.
{"formula": "Lu", "space_group": "P6_3/mmc", "property": "relaxed structure and ground state", "method": {"name": "MS2", "program": "VASP 6.6.1", "in_general": "The crystal is relaxed with density functional theory in VASP, a plane-wave PAW code, using MS2, a meta-GGA functional, with spin. DFT starts from a learned potential's guess (PET-MAD or PET-OMat) where that lies near the starting structure, and from the starting structure too where the guess goes far. A few collinear magnetic orders are tried wherever a moment survives, and the relaxation keeps the starting symmetry unless such an order lowers it. All this is at 0 K, for perfectly ordered crystals, without zero-point energy, spin–orbit coupling, a Hubbard U or long-range dispersion forces. VASP gives the energies, forces and stresses, and our own optimiser moves the atoms and the cell, with the stress corrected for the finite cutoff. In our tests, runs on one structure settled in states up to 0.17 eV per atom apart, and volumes were up to 8% too small."}, "values": {"volume_Å3_per_atom": 28.02, "density_g_per_cm3": 10.37, "formation_energy_eV_per_atom": 0.0, "band_gap_eV": 0.0, "magnetic_order": "none"}, "structure": {"cell": {"a": 3.468, "c": 5.382}, "sites": [["Lu", "2c", "1/3", "2/3", 0.25]], "relaxed_in": "MS2", "starting_structure": "a measured one from the Crystallography Open Database", "before_relaxation": {"space_group": "P6_3/mmc", "cell": {"a": 3.51, "c": 5.567}, "sites": [["Lu", "2c", "1/3", "2/3", 0.25]]}}, "measured": ["Measured at an unlisted temperature: a = 3.510 Å and c = 5.567 Å (Harris and Raynor, Journal of the Less-Common Metals 17, 336, 1969; COD 1538083). The relaxed volume is 5.6% smaller."], "notes_on_the_results": {"notes": ["Relaxed Lu: space group P6_3/mmc, 2 atoms in the primitive cell, 28.02 Å³ per atom, 10.37 g/cm³", "Neighbours: Lu has 12 Lu (6 at 3.35 and 6 at 3.47 Å) [anticuboctahedron].", "Formation energy: 0.000 eV per atom, from hcp Lu (space group P6_3/mmc).", "Magnetism: no moments. No lower state came from starting with parallel or opposed spins.", "Band gap (MS2): none, so it is a metal. The density of states at the Fermi level, averaged over about 0.1 eV, is 1.59 per eV per atom."]}, "run_times": {"this_calculation": ["VASP, MS2 single point, 5 runs (2 atoms, light settings): from 51 s (847 k-points) to 3.0 min (847 k-points, spin-polarised) on 4 vCPUs, summing to 9.1 min.", "VASP, MS2 single point, 2 runs (4 atoms, 504 k-points, spin-polarised, light settings): 5.6 to 5.7 min each on 16 vCPUs (AMD EPYC).", "The learned potential PET-OMat, finite-difference Hessian to precondition DFT's relaxation, 2 runs (2 atoms): 9 to 10 s each on 4 vCPUs (Intel Xeon).", "VASP, MS2 relaxation, 2 runs (2 atoms): 6.5 min (1,152 k-points, 4 steps) and 6.8 min (2,250 k-points, 3 steps) on 16 vCPUs (AMD EPYC).", "VASP, MS2 single point with band energies (2 atoms, 968 k-points, bands at 174 k-points): 5.6 min on 4 vCPUs (Intel Xeon).", "Together these used 7.6 vCPU-hours."]}}